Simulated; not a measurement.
{"formula": "BaSrZnP2", "space_group": "Cmc2_1", "property": "refractive index and optical absorption", "method": {"name": "r²SCAN+rVV10 by independent particles, moved to HSE06's gap, without excitons, local fields, phonons or spin–orbit coupling", "program": "dft", "known_error": "In our tests on 54 crystals with direct gaps over 1.2 eV, it missed the refractive index measured below the gap by 3% on average, while Abbe numbers were about a quarter too high, and absorption near the edge was often only half the measured."}, "notes": ["The onsets share the error of HSE06's gap. In our tests on 150 semiconductors to which it gave 1 to 4 eV, HSE06 missed the measured gap by 0.3 eV on average, and was up to about 1 eV too narrow in ionic ones."], "caution": "Some of these results are doubtful; see the notes after them.", "structure": {"cell": {"a": 4.283, "b": 16.691, "c": 7.419}, "sites": [["Ba", "4a", 0, 0.2057, 0], ["Sr", "4a", 0, 0.0317, 0.3166], ["Zn", "4a", 0, 0.4109, 0.167], ["P", "4a", 0, 0.1582, 0.594], ["P", "4a", 0, 0.4436, 0.5218]], "relaxed_in": "r²SCAN+rVV10", "starting_structure": "a calculated one, made by putting other elements into a structure from the Materials Project or the Crystallography Open Database and relaxing it with the learned potential PET-OMat"}, "values": {"refractive_index_at_long_wavelengths": 2.92, "electronic_permittivity": 8.54, "refractive_index_at_589_nm": 3.48, "refractive_index_at_589_nm_by_polarisation": {"along a": 3.49, "along b": 3.52, "along c": 3.42}, "birefringence_at_long_wavelengths": 0.029, "birefringence_at_589_nm": 0.099, "abbe_number": null, "onset_of_direct_absorption_at_1_per_μm_eV": 1.63, "onset_above_band_gap_eV": 0.35, "onset_of_direct_absorption_at_10_per_μm_eV": 2.41, "direct_absorption_at_589_nm_per_μm": 4.4, "efficiency_of_an_ideal_solar_cell_0.5_μm_thick_by_direct_absorption_percent": 22.4}, "ground_state": {"method": "r²SCAN+rVV10", "program": "dft", "energy_above_hull_meV_per_atom": 0, "magnetic_order": "none"}, "notes_on_the_results": {"notes": ["Every transition is moved up by 0.39 eV, which makes the least direct gap 1.49 eV, as in HSE06. The band gap in HSE06 is 1.28 eV, and without phonons nothing is absorbed between the two.", "The transition across r²SCAN+rVV10's least direct gap, at Γ, is weak: its Kane energy 2|p|²/m is 0.16 eV, as a mean over polarisations (0.49 along a, 0.00 along b and 0.00 along c). The first transition at that point whose mean Kane energy is 1 eV or more lies 0.14 eV higher.", "Some polarisation reaches 1 per μm at 1.59 eV, and at 1.72 eV all of them do, a spread of 0.13 eV. By axis, it is first reached at 1.69 eV along a, 1.72 eV along b and 1.59 eV along c.", "Up to 8 eV, the mean ε₂, smoothed, has peaks of 12 at 3.2 eV and 13 at 4.3 eV.", "Light of 589 nm lies above the direct gap, so the index there is the real part of a complex one, which we haven't tested and which can change fast with the wavelength. The mean index rises by 0.3387 from 656 to 486 nm, for an Abbe number of 7.3, which doesn't count, since the crystal absorbs at or near those wavelengths.", "Sunlight (AM1.5G) offers 36.2 mA/cm² above the band gap of 1.28 eV, of which a film 500 nm thick on a mirror, with no reflection at its front, absorbs 24.9 by direct transitions. With only the radiative loss of a perfect absorber with that gap, a film's efficiency would be 22.4%.", "The remaining notes are on the crystal's structure and ground state.", "At its size, the gap in r²SCAN+rVV10 is typically 20 to 40% too narrow, by our tests, and can be under half the real one."]}, "run_times": {"this_property": ["HSE06 single point with band energies (10 atoms, 80 k-points, bands at 1 k-point): 41 s on 16 vCPUs (AMD EPYC).", "r²SCAN+rVV10 single point with independent-particle optics, 2 runs (10 atoms, 160 k-points): 45 s (1 k-point for the optics, 36 empty bands) and 8.5 min (69 empty bands) on 4 vCPUs (AMD EPYC).", "Together these used 48 vCPU-minutes."]}}